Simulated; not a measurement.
{"formula": "Sr5V3O12Cl", "space_group": "P6_3/m", "property": "effective masses", "method": {"name": "r²SCAN without spin–orbit coupling or phonons, as the bare bands' conductivity masses, averaged over each edge's carriers at 300 K", "program": "The DFT code and BoltzTraP2 26.3.1"}, "notes": ["A carrier's mass is the harmonic mean over directions.", "The distance to the next band is the least at one k-point, among the states within 0.1 eV of the edge.", "Coordinates of k are in the reciprocal axes of the conventional cell.", "The remaining notes are on the crystal's structure and ground state.", "In our tests on thirteen oxides of pentavalent V, the gap in r²SCAN was from 13% narrower than the measured one to 30% wider, and more often wider."], "caution": "Some of these results are doubtful; see the notes after them.", "structure": {"cell": {"a": 10.236, "c": 7.278}, "sites": [["Sr", "4f", "1/3", "2/3", -0.0024], ["Sr", "6h", 0.2516, -0.0007, 0.25], ["V", "6h", 0.0337, 0.6267, 0.25], ["O", "6h", 0.1298, 0.5287, 0.25], ["O", "6h", 0.4884, 0.3301, 0.25], ["O", "12i", 0.0956, 0.7424, 0.0637], ["Cl", "2b", 0, 0, 0]], "relaxed_in": "r²SCAN", "starting_structure": "a measured one from the Crystallography Open Database"}, "values": {"electron_mass_mₑ": 14, "electron_masses_by_direction_mₑ": {"in the ab plane": 24, "along c": 7.9}, "electron_density_of_states_mass_mₑ": 15, "effective_density_of_conduction_states_at_300_K_per_cm3": 1.5e+21, "conduction_bottom_at": "near k = (0, 0, 0.22)", "distance_to_the_next_conduction_band_eV": 0.0, "hole_mass_mₑ": 17, "hole_masses_by_direction_mₑ": {"in the ab plane": 13, "along c": 48}, "hole_density_of_states_mass_mₑ": 16, "effective_density_of_valence_states_at_300_K_per_cm3": 1.7e+21, "valence_top_at": "M", "distance_to_the_next_valence_band_eV": 0.0}, "ground_state": {"method": "r²SCAN", "program": "dft", "energy_above_hull_meV_per_atom": 0, "magnetic_order": "none"}, "notes_on_the_results": {"notes": ["A check of the slopes at some points suggests that the interpolation makes the electrons about 9% too light."], "on_the_method": {"known_error": "We have no test on bands as narrow as its electrons' and holes', whose masses depend strongly on the functional, and whose real carriers often hop as small polarons."}}, "run_times": {"this_property": ["r²SCAN single point with band energies, 6 runs (42 atoms, 36 k-points): from 11 s (bands at 2 k-points) to 3.4 min (bands at 320 k-points) on 16 vCPUs, summing to 6.7 min.", "BoltzTraP2, band interpolation and Boltzmann transport (42 atoms, 28 bands, 124 irreducible k-points): 6 s on 4 vCPUs (AMD EPYC).", "Together these used 1.8 vCPU-hours."]}}